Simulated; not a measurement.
{"formula": "Mg4MoRh5", "space_group": "P4/mmm", "property": "plasma frequency and Fermi velocity", "method": {"name": "r²SCAN", "program": "The DFT code and BoltzTraP2 26.3.1", "known_error": "In our tests on 28 metals, its plasma frequencies missed the measured ones by 13% in the median and were mostly too high, most of all in the magnets Fe and FeSn, at 1.7 and 2.6 times the measured."}, "notes": ["BoltzTraP2 interpolated the bands from 344 irreducible k-points. The sums over the Fermi surface are at 300 K, without spin–orbit coupling. The plasma frequency is Drude's, unscreened. All electrons are taken to have one mean free path λ, which isn't calculated. Correlations that make electrons heavier are left out."], "structure": {"cell": {"a": 3.021, "c": 16.039}, "sites": [["Mg", "2g", 0, 0, 0.2069], ["Mg", "2g", 0, 0, 0.4019], ["Mo", "1a", 0, 0, 0], ["Rh", "1d", 0.5, 0.5, 0.5], ["Rh", "2h", 0.5, 0.5, 0.1017], ["Rh", "2h", 0.5, 0.5, 0.3031]], "relaxed_in": "r²SCAN", "starting_structure": "a calculated one from the Alexandria database"}, "values": {"plasma_frequency_eV": 5.26, "rms_fermi_velocity_1e5_m_per_s": 5.45, "resistivity_times_mean_free_path_1e-16_ohm_m2": 10.1, "lowest_plasma_frequency_eV": 3.72, "highest_plasma_frequency_eV": 5.88, "resistivity_times_mean_free_path_along_best_axis_1e-16_ohm_m2": 8.11, "resistivity_times_mean_free_path_along_worst_axis_1e-16_ohm_m2": 20.3}, "ground_state": {"method": "r²SCAN", "program": "dft", "energy_above_hull_meV_per_atom": 74, "magnetic_order": "none"}, "notes_on_the_results": {"notes": ["The plasma frequency is 5.88 eV in the ab plane and 3.72 along c, with a root mean square of 5.26. On their own k-mesh, these sums have 0.52 states per eV and atom at the Fermi level.", "The resistivity times λ is 8.11 × 10⁻¹⁶ Ω m² in the ab plane and 20.3 along c, with a harmonic mean of 10.1."]}, "run_times": {"this_property": ["r²SCAN single point with band energies (10 atoms, 324 k-points, bands at 63 k-points): 15 s on 4 vCPUs (AMD EPYC).", "r²SCAN single point with band energies, 4 runs (10 atoms, 324 k-points): from 10 s to 14 s (both of those: bands at 320 k-points) on 16 vCPUs (AMD EPYC), summing to 47 s.", "BoltzTraP2, band interpolation and Boltzmann transport, 3 runs (10 atoms, 11 bands): from 7 s (63 irreducible k-points) to 10 s (344 irreducible k-points) on 4 vCPUs (AMD EPYC), summing to 25 s.", "Together these used 15 vCPU-minutes."]}}